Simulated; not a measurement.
{"formula": "BiSBr", "space_group": "Pnma", "property": "an insulator's quasiparticle gap, as photoemission measures it", "method": {"name": "G₀W₀, starting from the crystal as relaxed in r²SCAN+rVV10", "program": "dft", "settings": {"start": "PBE"}, "as_run": ["G₀W₀ from PBE, by the DFT code, on the structure that r²SCAN+rVV10 relaxed in the DFT code, with the screening's full dependence on frequency and without spin–orbit coupling or phonons."], "by_quantity": ["band gap, least direct gap: G₀W₀ from PBE"], "in_general": "One step of many-body perturbation theory corrects a starting functional's band edges for screened exchange and correlation. Excitons, phonons and spin–orbit coupling, which usually lower absorption edges, are left out. Started from r²SCAN it averaged 0.1 eV above 24 simple solids' measured gaps, and started from HSE06 0.3, scattering by 0.2. From r²SCAN, shallow filled d levels left gaps too narrow, by 1.4 eV in CuCl and 0.5 in ZnO, probably partly because our basis is incomplete. The DFT code calculates the quasiparticle levels. Our own scripts extrapolate them in plane waves and k-points, interpolate the corrections onto the crystal's denser bands, and for heavy atoms may estimate spin–orbit coupling from its effect in r²SCAN.", "caveats": ["One step of GW depends on its start. From PBE it usually leaves gaps too narrow, most with shallow filled d levels, or where it more than doubles PBE's gap."]}, "notes": ["G₀W₀ from PBE, by the DFT code, on the structure that r²SCAN+rVV10 relaxed in the DFT code, with the screening's full dependence on frequency and without spin–orbit coupling or phonons."], "caution": "Some of these results are doubtful; see the notes after them.", "values": {"band_gap_by_G₀W₀_from_PBE_in_eV": 2.66, "least_direct_gap_by_G₀W₀_from_PBE_in_eV": 2.83, "excess_of_the_least_direct_gap_over_the_band_gap_by_G₀W₀_from_PBE_in_eV": 0.17}, "structure": {"cell": {"a": 8.23, "b": 4.06, "c": 9.821}, "sites": [["Bi", "4c", 0.1366, 0.25, 0.132], ["S", "4c", 0.3344, 0.25, 0.4483], ["Br", "4c", 0.0106, 0.25, 0.6742]], "relaxed_in": "r²SCAN+rVV10", "starting_structure": "a calculated one from the Materials Project"}, "notes_on_the_results": {"notes": ["Band gap by G₀W₀: 2.66 eV, indirect, from a point near k = (0, 0.19, 0) to a point near k = (0.25, 0, 0.33). The least direct gap is 2.83 eV, at Γ. Here k is in the reciprocal axes of the conventional cell.", "In PBE, G₀W₀'s two edge states lie 1.96 eV apart. With bare exact exchange in place of PBE's exchange and correlation they would lie 7.6 eV apart, so screening takes back 4.9 eV. The quasiparticles' weights Z are 0.74 at the top and 0.79 at the bottom.", "Convergence: 20 k-points, with the screening and the empty bands cut off at 100 eV, give an unconverged 2.55 eV. Extrapolating the mesh, from 8 and 20 points, changes that by −0.01 eV. Extrapolating the basis, by runs with harder PAW files and cutoffs of up to 260 eV on a coarser mesh, and by a remainder that is fitted to higher cutoffs in small cells, changes it by +0.12 eV. An edge lies between the mesh's points, where the correction is interpolated. The numerical error is about ±0.06 eV, mostly from the basis.", "Spin–orbit coupling narrows r²SCAN's gap by 0.62 eV."], "on_the_method": {"caveats": ["An edge lies between the mesh's points, where the correction is interpolated. The numerical error is about ±0.06 eV, mostly from the basis."], "uncertainty_of_the_calculation": {"band gap": "0.06 eV"}}}, "run_times": {"this_calculation": ["G₀W₀@PBE quasiparticle energies with their ground state, 4 runs (12 atoms): from 60 s (2 k-points, 801 bands, 100 eV screening cutoff) to 10 min (2 k-points, 1,671 bands, 165 eV screening cutoff) on 4 vCPUs, summing to 21 min.", "G₀W₀@PBE quasiparticle energies with their ground state, 2 runs (12 atoms): 6.2 min (20 k-points, 801 bands, 100 eV screening cutoff) and 6.9 min (2 k-points, 3,216 bands, 260 eV screening cutoff) on 16 vCPUs (AMD EPYC).", "r²SCAN+rVV10 single point with band energies (12 atoms, 36 k-points, bands at 8 k-points): 15 s on 4 vCPUs (Intel Xeon).", "r²SCAN single point, 2 runs (12 atoms): 8 s (36 k-points) and 16 s (126 k-points) on 4 vCPUs (Intel Xeon).", "r²SCAN single point with band energies (12 atoms, 36 k-points, bands at 69 k-points): 6 s on 16 vCPUs (AMD EPYC).", "r²SCAN single point with band energies, 3 runs (12 atoms, 36 k-points): from 10 s (bands at 3 k-points) to 23 s (bands at 34 k-points) on 4 vCPUs (Intel Xeon), summing to 44 s.", "r²SCAN+SOC single point with band energies (12 atoms, 36 k-points, with a search for the band edges over many further k-points): 3.6 min on 16 vCPUs (AMD EPYC).", "Together these used 6.0 vCPU-hours."]}}